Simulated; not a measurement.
{"formula": "YRh2Zn3", "space_group": "Cmcm", "property": "optical response and colour of a metal", "method": {"name": "r²SCAN", "program": "dft", "known_error": "In our tests on 21 metals, its reflectance near 633 nm missed the measured one by 4 percentage points in the median, but by 19 to 28 in copper, TiN and AuAl₂, and in an earlier test by 38 in VN."}, "notes": ["The spectrum is that of independent particles, without local fields or spin–orbit coupling. The free electrons' damping isn't calculated, but taken as 0.1 eV. The transitions between bands are smeared by 0.1 eV, and their lifetimes, which would smooth peaks and dips, are left out.", "A reflectance is a flat surface's at normal incidence, and the colour is that of its mirror reflection in daylight. They and ε are means over polarisations. The film is free-standing and has that mean ε, and the sunlight is AM1.5G. The sphere is far smaller than the wavelength, and a value for a range is a mean over photon energy.", "The lowest plasmon is taken as the first energy at which ε₁ rises through zero with an ε₂ under 2, or under 5 if that zero is sharp. The strongest peak of energy loss can lie far higher. Over 8 eV ε₁ often grazes zero, so the plasmon can be many eV wide, and another zero could have counted. Its energy hasn't been tested against measurement."], "values": {"unscreened_plasma_energy_of_free_electrons_eV": 4.25, "least_unscreened_plasma_energy_over_polarisations_eV": 3.01, "polarisation_of_plasmon_and_onset": "along b", "lowest_plasmon_eV": 12.96, "interband_onset_eV": null, "reflectance_percent": {"450 nm": 46, "550 nm": 55, "633 nm": 59, "650 nm": 59}, "permittivity_at_633_nm": {"ε1": -5.1, "ε2": 18}, "interband_ε2": {"0.5 eV": 58, "0.75 eV": 52, "1 eV": 30, "1.25 eV": 24, "1.5 eV": 19, "2 eV": 18, "3 eV": 9.8, "5 eV": 7.0}, "plasmonic_quality_−ε1/ε2_at_633_nm": 0.28, "colour_CIELAB": {"L*": 79, "a*": 0, "b*": 9, "C*": 9}, "sunlight_absorbed_by_an_opaque_piece_percent": 40, "daylight_through_a_10_nm_film_percent": 30, "width_of_hyperbolic_range_eV": 0.0, "absorption_of_a_small_sphere_in_water_um2_per_um3": {"400 to 700 nm": 21, "700 to 1350 nm": 5.5}, "mean_interband_ε2_from_800_to_2500_nm": 36}, "structure": {"cell": {"a": 8.763, "b": 8.091, "c": 5.721}, "sites": [["Y", "4c", 0, 0.1408, 0.25], ["Rh", "8e", 0.2627, 0, 0], ["Zn", "4c", 0, 0.5135, 0.25], ["Zn", "8g", 0.1739, 0.7647, 0.25]], "relaxed_in": "r²SCAN", "starting_structure": "a calculated one from the Alexandria database"}, "ground_state": {"method": "r²SCAN", "program": "dft", "energy_above_hull_meV_per_atom": 45, "magnetic_order": "none"}, "notes_on_the_results": {"notes": ["The free electrons' plasma energy is 4.25 eV (4.7 along a, 4.8 along b and 3.0 along c). The plasmon is given for light polarised along b, where the crystal conducts best. That polarisation's ε₁ first rises through zero at 3.22 eV, but with an ε₂ of 6.9 that is too damped to count as a plasmon. The lowest zero that is sharp, or has little loss, is the plasmon at 12.96 eV.", "For light polarised along b, the ε₂ of the transitions between bands is already over 1 at 0.3 eV, the lowest energy that is looked at, so no onset is given. A clear window, in which it stays under 1 just above the plasmon, is looked for only where the plasmon lies under 5 eV.", "At 633 nm, by axis, ε is −6.7 + 26i along a, −8.7 + 13i along b and 0.13 + 17i along c. Depending on the polarisation, it reflects 63% along a, 63% along b and 51% along c, a contrast of 13 points by the unrounded values.", "The absorption of a small sphere of it in water has no strong, clear peak between 0.5 and 5 eV, but rises to 68 μm² per μm³ by 5 eV. The sphere's plasmon needs ε₁ near −3.5 and a small ε₂.", "From 2.24 eV to 3.24 eV, ε₁ is negative for one polarisation and positive for another, and that is the widest of several such stretches. But to count as hyperbolic it has to be larger in size than ε₂ in both, and no such range is 0.05 eV wide. Within that stretch it comes nearest at 2.80 eV, where ε is −3.2 + 9.2i along a, −2.1 + 8.0i along b and 2.9 + 12i along c.", "The remaining notes are on the crystal's structure and ground state.", "The crystal lies 45 meV per atom above another structure of this formula, one from OQMD in space group P6/mmm."]}, "run_times": {"this_property": ["r²SCAN single point with independent-particle optics (12 atoms, 288 k-points, 144-point k-mesh for the optics, 174 bands, k·p interpolation between the k-points): 3.7 min on 4 vCPUs (Intel Xeon)."]}}